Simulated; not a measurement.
{"formula": "CuInSiS4", "space_group": "I-4", "property": "elastic stiffness", "method": {"name": "r²SCAN, from the stresses under strains of about 1% with the atoms relaxed, at 0 K", "program": "dft", "known_error": "In our tests of r²SCAN on semiconductors and insulators without moments, the bulk modulus was typically 6% from the measured one (167 crystals), and the shear modulus 4%, mostly too high (57)."}, "notes": ["The constants are the independent ones, in Voigt's notation, with x along a and y in the plane of a and b.", "The first three moduli are a polycrystal's, as Hill's means of Reuss's and Voigt's bounds, and they give the sound speeds and the Debye temperature. The hydrostatic bulk modulus is a single crystal's, in the limit of zero pressure. The minimum conductivity is Cahill's estimate of what vibrations alone would carry in the same solid fully disordered, at high temperature, and isn't the crystal's.", "An elastically stable crystal can still have unstable vibrations.", "The remaining notes are on the crystal's structure and ground state.", "r²SCAN puts Cu's and Ag's filled d levels too high, so such a compound's gap is typically 0.6 to 1.1 eV too narrow, and can close."], "values": {"bulk_modulus_GPa": 47.3, "shear_modulus_GPa": 23.6, "young_modulus_GPa": 60.7, "poisson_ratio": 0.29, "elastically_stable": true, "elastic_constants_GPa": {"C11": 68.9, "C12": 27.0, "C13": 42.2, "C33": 68.0, "C44": 36.6, "C66": 26.2, "C16": -1.5}, "density_g_per_cm3": 3.64, "hydrostatic_bulk_modulus_GPa": 46.9, "bulk_modulus_bounds_GPa": [46.9, 47.6], "shear_modulus_bounds_GPa": [21.1, 26.2], "universal_anisotropy_index": 1.2, "bulk_over_shear_modulus": 2.0, "young_moduli_along_x_y_z_GPa": [42.6, 42.6, 30.9], "linear_compressibilities_along_x_y_z_per_TPa": [8.72, 8.72, 3.89], "longitudinal_sound_speed_km_per_s": 4.65, "transverse_sound_speed_km_per_s": 2.55, "mean_sound_speed_km_per_s": 2.84, "debye_temperature_K": 303, "minimum_lattice_thermal_conductivity_W_per_m_K": 0.69}, "structure": {"cell": {"a": 5.597, "c": 9.74}, "sites": [["Cu", "2a", 0, 0, 0], ["In", "2b", 0, 0, 0.5], ["Si", "2c", 0, 0.5, 0.25], ["S", "8g", 0.2167, 0.2547, 0.1375]], "relaxed_in": "r²SCAN", "starting_structure": "a calculated one, made by putting other elements into a structure from the Materials Project or the Crystallography Open Database and relaxing it with the learned potential PET-OMat"}, "ground_state": {"method": "r²SCAN", "program": "dft", "energy_above_hull_meV_per_atom": 0, "magnetic_order": "none"}, "run_times": {"this_property": ["r²SCAN relaxation in a fixed cell for the elastic constants, 3 runs (7 atoms, 128 k-points): from 13 s (2 steps) to 31 s (4 steps) on 4 vCPUs (AMD EPYC), summing to 71 s.", "r²SCAN relaxation in a fixed cell for the elastic constants, 2 runs (7 atoms, 128 k-points, 5 steps): 15 to 17 s each on 16 vCPUs (AMD EPYC).", "Together these used 13 vCPU-minutes."]}}